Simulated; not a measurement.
{"title": "A matched pair for the selective deposition of Ru: Ru(EtCp)₂, with CF₃C₂H₄SH as the inhibitor, on Ru(0001) and on Si₃N₄", "precursor": "Ru(EtCp)₂ [bis(ethylcyclopentadienyl)ruthenium]", "inhibitor": "CF₃C₂H₄SH [3,3,3-trifluoropropanethiol]", "series": ["Selective deposition: Ru(EtCp)₂ [bis(ethylcyclopentadienyl)ruthenium], after each inhibitor, on two surfaces. The first is bare Ru(0001), and the second is amorphous Si₃N₄ with 4.3 NH₂ and 4.3 NH per nm²"], "method": "Plane-wave PAW DFT, on periodic slabs. Learned potentials quenched any glass and proposed the poses and paths, and r²SCAN+rVV10 refined the lowest, so it gives the structures, bond lengths and charges. The other functionals' energies are single points on those structures, with hybrids only where the slab has a gap. A lower pose or path may exist, and only a few sorts of first reaction were searched. On a layer those were up to three sorts at what is left of the surface, and one attack on the inhibitor.", "known_errors": "Such calculations failed our test of whether they predict a measured selectivity. A kinetic rule, which we fixed beforehand, turned their energies into a call of growth on one surface, on the other, or with no selectivity. It was right for 22 of 50 published cases (44%), where always saying “no selectivity” is right for 25. Of the 25 selective cases it got 6 and had 3 backwards, and it called 9 of the other 25 selective. Where all the functionals agreed it was right for 19 of 38. On 24 further cases it got 11, as does that same guess. This tests the slabs, the energies and that rule together, and says nothing of any one energy's accuracy. The simpler comparisons of rates that are given here weren't tested themselves, and neither they nor the methods' agreement should be read as a forecast of whether or where a film grows. Each surface is one small, ideal patch, which is taken to stay as it is. A rate is that of the most reactive site that was found, however scarce, so a face with few such sites can seem as reactive as one with many. Steps, grain boundaries, dirt, later reactions, the precursor's decomposition in the gas and the growth of nuclei are left out, so a ratio of first steps' rates isn't a film's selectivity. This method's transition states missed our check against measurements: r²SCAN+rVV10 put 18 of 19, mostly of small molecules on silicon and metals, lower against the gas than experiments do, and was off by 0.38 eV on average (76% of their mean size, or 3.7 decades in a rate at 250 °C), and rev-vdW-DF2 by 0.30 eV (59%). A second check judged r²SCAN+rVV10's mean errors by pass marks that we fixed beforehand. Its measurements are mostly of small molecules, and its desorptions mostly of weakly bound ones, near 200 K. The 55 free-energy barriers to desorption from metals were 22% off, mostly too high, which passes, but is no better than guessing one value for all (rev-vdW-DF2 was 30% off, mostly too low, and misses). Without Au and Ag r²SCAN+rVV10's error is 32%, which would miss. The 31 on bare oxides and graphite were 18% off, which passes (rev-vdW-DF2 was 29% off, and misses). The 20 prefactors of desorption were 1.5 decades off, mostly too high, which only just passes, but is no better than guessing one value for all. The 16 free-energy barriers to a first reaction on metals were 26% off, mostly too low, which misses (rev-vdW-DF2 was 26% off, mostly too low, and misses). The 14 free-energy barriers to a layer's decomposition on metals were 51% off, mostly too high, which misses, and is no better than guessing one value for all (rev-vdW-DF2 was 50% off, and misses). The worst was four times too high, in a perfect layer that left its fragments no free site, and 3 more layers gave no value. The 10 chances that a precursor reacts at a collision were 4.2 decades off, too high in 8, which misses, and is no better than guessing one value for all (rev-vdW-DF2 was 4.0 decades off, too high in 8, and misses). About half of those references are our estimates from the dose that saturates a face, whereas the calculation is for its best site. The 12 chances that H₂ or CH₄ reacts at a collision with a metal were 1.6 decades off, too high in 12, which passes (rev-vdW-DF2 was 1.0 decades off, too high in 10, and passes). The 43 full layers' densities were 27% off, which misses. On metals the outcome was right for 42 of 43 molecules that react on heating, and 18 of 27 that leave whole, which misses. Another 5 of its slowest cases hadn't ended. No rate was checked for a precursor of Mo, Ru or Hf, on a native oxide, or for any precursor on a layer. The Si₃N₄ slab isn't in its lowest form. The values here count from the slab as it was prepared, unless they say otherwise.", "definitions": "Energies are electronic ones, in eV, with no zero-point term. A binding energy, a top and a reaction energy count from the surface and the molecule apart, and are negative where they lie lower. A reaction's top is its highest saddle, or what stands in for one, and its products may lie higher still. Its barrier is that top above the whole molecule's bound state, as it's given. No barrier was searched between that state and the gas or a path's start, so the desorption barrier is taken as the binding's size. A reaction's values are those of the site where its path was followed, and its product may lie lower at another. A table of the fastest reaction's rates takes each method's own fastest at each temperature. But on a layer each reaction's way in from the gas was followed too, and gives the top where it's the harder step. A layer's loss counts from the intact layer, with any co-reactant apart. It's that of one of the better-held molecules, so a weaker one may go sooner, and the last ones later. A method that has no value for it is given r²SCAN+rVV10's in the fates. Those and the uptakes are a freshly dosed layer's, before any co-reactant. A star marks what is bound to the surface, and ·H a molecule or ligand that has taken up a hydrogen.", "rates": {"about": "Rates are by transition-state theory, from each named method's energies on r²SCAN+rVV10's structures, with a value for each temperature. The spread is the range of the methods' logarithms. rev-vdW-DF2 and optB88-vdW are close kin, so their agreement shows little. Gases are ideal, with their translation, rigid rotation, symmetry number and spin. Calculated vibrations are r²SCAN+rVV10's harmonic ones, of the whole molecule and of the surface's light atoms that it engages. A small imaginary one counts as real, and any under 50 cm⁻¹ is raised to that. Estimated vibrations come from a rule of ours, which turns a gas's rigid motions into soft vibrations and is fitted to calculated ones, so their prefactors are only typical ones. On 919 calculated states, most of them outside that fit, it misses the free energy's thermal part by 12% on average (about 13-fold in a rate at 280 °C), and by far more with bulky ligands, so it's shifted to match a like calculated state where there is one. For a bulky precursor that is bonded or reacting on an insulator's layer, that shift instead comes from fits of ours to how tightly its structure is held, made on about 4,000 calculated states. With each face left out in turn, they miss those states' thermal part by 5% on average (about threefold in a rate at 250 °C). They're less sure in the most crowded states, and at a top that is no saddle. On a conductor's layer the same fits are used, and are less sure, since they were made on insulators. They're corrected there by half of their mean miss on the clean face, for that precursor or else for others. Every site is taken to cover 0.2 nm², to match the calculated one, to ignore its neighbours and to trap each molecule that strikes it while it's empty. Desorption follows from that by detailed balance. “At once” marks a constant over kT/h, about 10¹³ s⁻¹, where this theory fails and no spread is given. A reaction's rate is how fast an unreacted site is converted for good, if that were its only reaction. A product can fall back until its by-product leaves, or until a further step uses it up, which is assumed to take a second. Only the time that a site spends unreacted is counted, so a rate can exceed that step's. A reaction with no barrier, whose product lies below the bound molecule, is taken straight from the gas, with no wait as that molecule, so its rate is an upper limit. A layer's group that leaves as a molecule counts as lost only once it's in the gas. An H atom that splits off an arriving molecule on a metal is assumed not to return. The rate includes the wait for a molecule, so it can't exceed the collisions, and methods that all reach that limit may still differ on the barrier. Tunnelling, other conformers and a weakly bound molecule's free gliding are left out, so the spread isn't the whole error. These are single steps on an ideal face, and not rates of growth.", "celsius": [150, 250, 350], "pressures_Pa": {"precursor": 10, "inhibitor": 100}}, "surfaces": {"Ru(0001)": {"is": "bare Ru(0001)", "work_function_eV": {"r²SCAN+rVV10": 5.15}}, "Si₃N₄": {"is": "amorphous Si₃N₄ with 4.3 NH₂ and 4.3 NH per nm²", "note": "This is one patch of 1.2 nm² of one glass, whose sites differ from each other and from other patches'. Its top has tetrahedra that share an edge, which may be unusually reactive.", "slab's_band_edges_from_the_vacuum_eV": {"r²SCAN+rVV10": {"highest_filled": -4.53, "lowest_empty": -0.76}, "HSE06-D3(BJ)": {"highest_filled": -5.15, "lowest_empty": -0.75}}}}, "precursor_on_the_clean_surfaces": {"Ru(0001)": {"cell": "1.01 nm², 64 atoms before the gas, 3×3 k-points and 510 eV", "doubts": ["Some of these results are doubtful; see the notes after them."], "whole_molecule": {"held_by": "3 bonds between its Ru and the face's Ru and 5 bonds between its C and the face's Ru", "shortest_distances_Å": {"its Ru to the face's Ru": 2.56, "its C to the face's Ru": 2.14}, "its_most_stretched_bond": "Ru–C, by 114%", "bader_charge_of_the_bound_molecule_e": -0.38, "binding_energy_eV": {"r²SCAN+rVV10": -3.15, "rev-vdW-DF2": -2.7, "optB88-vdW": -2.62, "spread": "0.53 eV (17%)"}, "vibrations": "calculated", "desorption": {"log10_prefactor_per_second_at_250_C": 18.1, "log10_rate_constant_per_second": {"r²SCAN+rVV10": [-20.3, -13.0, -8.0], "rev-vdW-DF2": [-15.0, -8.6, -4.3], "optB88-vdW": [-14.0, -7.9, -3.7], "spread": [6.3, 5.1, 4.3]}}}, "fastest_reaction_by_r²SCAN+rVV10_at_250_C": {"equation": "Ru(EtCp)₂ → C₁₄H₁₇Ru* + H*, by C–H scission", "doubts": ["Its top is the highest structure on the lowest way through all that DFT's search calculated, and may be no true saddle.", "Some of these results are doubtful; see the notes after them."], "sort": "scission of one of its C–H bonds", "lengths_at_its_top_Å": {"C–H, parting": 1.44}, "bader_charge_of_the_gas's_atoms_at_its_end_e": -0.59, "reaction_energy_eV": {"r²SCAN+rVV10": -3.94, "rev-vdW-DF2": -3.44, "optB88-vdW": -3.31, "spread": "0.63 eV (16%)"}, "vibrations": "calculated", "log10_prefactor_per_second_at_250_C": 13.0, "notes_on_the_results": {"doubts": ["An approximate top stands in for its transition state, so its rate is rough.", "On its path the molecule comes near its periodic image, so the values include that contact."]}}, "other_reactions": [{"equation": "Ru(EtCp)₂ → Ru(EtCp)* + EtCp*", "no_result": "DFT followed it, but its top, its product or its rate was unsound, so its values are left out. As calculated it wasn't clearly faster than those that are given, though it might be."}], "notes_on_the_results": {"doubts": ["The bound molecule comes within 2.3 Å of its periodic image, so its energy includes that contact.", "The bound molecule has a bond far longer than in the gas (Ru–C, by 114%), so it's only loosely called whole. Its binding, and the barriers that count from it, are those of a molecule that has already opened or partly come apart."]}}, "Si₃N₄": {"cell": "1.16 nm², 105 atoms before the gas, 1×1 k-points and 510 eV", "doubts": ["Some of these results are doubtful; see the notes after them."], "whole_molecule": {"held_by": "no bond or hydrogen bond, going by distances", "shortest_distances_Å": {"its H to the face's Si": 2.65}, "bader_charge_of_the_bound_molecule_e": -0.01, "binding_energy_eV": {"r²SCAN+rVV10": -0.91, "rev-vdW-DF2": -0.8, "optB88-vdW": -1.08, "HSE06-D3(BJ)": -1.05, "ωB97M-V": -1.04, "spread": "0.28 eV (31%)"}, "vibrations": "calculated", "desorption": {"log10_prefactor_per_second_at_250_C": 17.6, "log10_rate_constant_per_second": {"r²SCAN+rVV10": [8.0, 9.8, 11.0], "rev-vdW-DF2": [9.3, 10.9, 12.0], "optB88-vdW": [6.0, 8.2, 9.7], "HSE06-D3(BJ)": [6.3, 8.5, 9.9], "ωB97M-V": [6.5, 8.6, 10.0], "spread": [3.3, 2.7, 2.3]}}}, "fastest_reaction_by_r²SCAN+rVV10_at_250_C": {"equation": "N–H* + Ru(EtCp)₂ → N–Ru(EtCp)* + EtCpH", "doubts": ["Some of these results are doubtful; see the notes after them."], "sort": "exchange of its EtCp with the face's N–H", "lengths_at_its_top_Å": {"N–H, parting": 1.43, "H–C, forming": 1.29, "Ru–N, forming": 2.11}, "reaction_energy_with_the_by_product_in_the_gas_eV": {"r²SCAN+rVV10": 1.74, "rev-vdW-DF2": 1.67, "optB88-vdW": 1.47, "HSE06-D3(BJ)": 1.69, "ωB97M-V": 1.82, "spread": "0.35 eV (20%)"}, "desorption_barrier_of_the_by_product_eV": {"r²SCAN+rVV10": 0.66, "rev-vdW-DF2": 0.56, "optB88-vdW": 0.74, "HSE06-D3(BJ)": 0.54, "ωB97M-V": 0.48, "spread": "0.26 eV (39%)"}, "vibrations": "calculated", "log10_prefactor_per_second_at_250_C": 12.3, "notes_on_the_results": {"doubts": ["A stretch of its way has no located saddle, and a higher one may lie there.", "A path with a saddle 0.18 eV lower was passed over, for its poorer product or its other stages."]}}, "notes_on_the_results": {"doubts": ["The bound molecule comes within 2.7 Å of its periodic image, so its energy includes that contact."]}}}, "inhibitor_on_the_clean_surfaces": {"Ru(0001)": {"cell": "1.01 nm², 64 atoms before the gas, 3×3 k-points and 570 eV", "whole_molecule": {"held_by": "2 bonds between its S and the face's Ru", "shortest_distances_Å": {"its S to the face's Ru": 2.3}, "bader_charge_of_the_bound_molecule_e": -0.02, "binding_energy_eV": {"r²SCAN+rVV10": -1.94, "rev-vdW-DF2": -1.66, "optB88-vdW": -1.61, "spread": "0.33 eV (17%)"}, "vibrations": "calculated", "desorption": {"log10_prefactor_per_second_at_250_C": 18.5, "log10_rate_constant_per_second": {"r²SCAN+rVV10": [-3.5, 0.7, 3.5], "rev-vdW-DF2": [-0.3, 3.3, 5.8], "optB88-vdW": [0.4, 3.9, 6.2], "spread": [3.9, 3.2, 2.7]}}}, "fastest_reaction_by_r²SCAN+rVV10_at_250_C": {"equation": "CF₃C₂H₄SH → C₃H₄F₃S* + H*, by S–H scission", "doubts": ["Some of these results are doubtful; see the notes after them."], "sort": "scission of its S–H bond", "bader_charge_of_the_gas's_atoms_at_its_end_e": -0.55, "vibrations": "calculated", "notes_on_the_results": {"doubts": ["No barrier was found on the path to its product, so its rate is an upper limit."]}}, "other_reactions": [{"equation": "CF₃C₂H₄SH → C₃H₄F₃S* + H*, by C–H scission", "doubts": ["Some of these results are doubtful; see the notes after them."], "notes_on_the_results": {"doubts": ["Its reaction energy is that of a lower form of the product, to which no way was calculated."]}}]}, "Si₃N₄": {"cell": "1.16 nm², 105 atoms before the gas, 1×1 k-points and 570 eV", "whole_molecule": {"held_by": "1 hydrogen bond between its H and the face's N and 1 hydrogen bond between its S and the face's H", "shortest_distances_Å": {"its H to the face's N": 2.03, "its S to the face's H": 2.59}, "bader_charge_of_the_bound_molecule_e": -0.05, "binding_energy_eV": {"r²SCAN+rVV10": -0.79, "rev-vdW-DF2": -0.72, "optB88-vdW": -0.88, "HSE06-D3(BJ)": -0.86, "ωB97M-V": -0.78, "spread": "0.16 eV (20%)"}, "vibrations": "calculated", "desorption": {"log10_prefactor_per_second_at_250_C": 17.6, "log10_rate_constant_per_second": {"r²SCAN+rVV10": [9.3, 10.9, 12.0], "rev-vdW-DF2": [10.1, 11.6, 12.5], "optB88-vdW": [8.3, 10.1, 11.2], "HSE06-D3(BJ)": [8.4, 10.2, 11.4], "ωB97M-V": [9.5, 11.0, 12.1], "spread": [1.8, 1.5, 1.3]}}}, "fastest_reaction_by_r²SCAN+rVV10_at_250_C": {"equation": "NH₂* + CF₃C₂H₄SH → C₃H₄F₃S* + NH₃", "sort": "condensation of its S–H with the face's N–H group", "lengths_at_its_top_Å": {"S–H, parting": 2.39, "H–N, forming": 1.02, "Si–S, forming": 2.79}, "reaction_energy_with_the_by_product_in_the_gas_eV": {"r²SCAN+rVV10": -0.35, "rev-vdW-DF2": -0.35, "optB88-vdW": -0.44, "HSE06-D3(BJ)": -0.45, "ωB97M-V": -0.36, "spread": "0.10 eV (29%)"}, "desorption_barrier_of_the_by_product_eV": {"r²SCAN+rVV10": 0.54, "rev-vdW-DF2": 0.51, "optB88-vdW": 0.57, "HSE06-D3(BJ)": 0.55, "ωB97M-V": 0.54, "spread": "0.06 eV (11%)"}, "vibrations": "calculated", "log10_prefactor_per_second_at_250_C": 11.7}, "other_reactions": [{"equation": "CF₃C₂H₄SH → C₃H₄F₃S* + H*, by S–H scission, opening one of the face's Si–N bonds", "notes_on_the_results": {"doubts": ["At 250 °C its product mostly falls back."]}}]}}, "inhibitor_layers": {"Ru(0001)": {"form": "a layer of C₃H₄SF₃ from CF₃C₂H₄SH, held by S–Ru bonds (CF₃C₂H₄SH → C₃H₄SF₃* + ½ H₂)", "molecules_in_the_cell": 9, "molecules_per_nm2": 5.7, "height_Å": 6.9, "bonds_to_the_face": {"S–Ru": {"for_each_molecule": 2.9, "mean_Å": 2.38}}, "share_of_the_face_hidden_from_above": 1.0, "widest_opening_from_above_Å": 0.1, "widest_opening_with_one_missing_Å": 2.9, "energy_of_adding_the_first_eV": {"r²SCAN+rVV10": -2.68, "rev-vdW-DF2": -2.43, "optB88-vdW": -2.36, "spread": "0.32 eV (12%)"}, "loss_by_heat": {"equation": "C₃H₄F₃S* → C₃H₄F₃* + S*", "doubts": ["Some of these results are doubtful; see the notes after them."], "reaction_energy_eV": {"rev-vdW-DF2": 0.36, "optB88-vdW": 0.33}, "vibrations": "calculated and estimated", "log10_rate_of_crossing_its_top_per_molecule_per_second": {"rev-vdW-DF2": [3.8, 5.6, 6.8], "optB88-vdW": [4.1, 5.8, 7.0]}, "notes_on_the_results": {"doubts": ["By r²SCAN+rVV10 at 250 °C its product mostly falls back, so its rate of crossing is an upper limit on its decomposing by this path.", "In C₃H₄F₃S* → C₃H₄F₃* + S* nothing was followed to the gas. Its products lie where the path ended, which may be far above their lowest places. So the molecule may decompose nearly as fast as it crosses that top.", "The layer is crowded, in that its weakest molecule gains 1.0 eV less than a lone one in r²SCAN+rVV10. Any one molecule's loss can relieve that, so a fast loss may only thin the layer."]}}}, "Si₃N₄": {"form": "a layer of C₃H₄SF₃ from CF₃C₂H₄SH, held by S–Si bonds, in place of some of the face's NH₂ (CF₃C₂H₄SH + NH₂* → C₃H₄SF₃* + NH₃)", "molecules_in_the_cell": 4, "molecules_per_nm2": 3.4, "height_Å": 4.1, "bonds_to_the_face": {"S–Si": {"for_each_molecule": 1.0, "mean_Å": 2.15}}, "share_of_the_face_hidden_from_above": 0.9, "widest_opening_from_above_Å": 1.9, "widest_opening_with_one_missing_Å": 4.4, "face's_protons_left_in_the_cell": {"N–H": 7}, "energy_of_adding_the_first_eV": {"r²SCAN+rVV10": -0.42, "rev-vdW-DF2": -0.42, "optB88-vdW": -0.51, "HSE06-D3(BJ)": -0.56, "ωB97M-V": -0.43, "spread": "0.14 eV (33%)"}, "loss_by_heat": {"equation": "C₃H₄F₃S* → C₃H₃F₃ + S* + H*", "doubts": ["Some of these results are doubtful; see the notes after them."], "reaction_energy_with_the_by_product_in_the_gas_eV": {"r²SCAN+rVV10": 1.6, "rev-vdW-DF2": 1.46, "optB88-vdW": 1.62, "HSE06-D3(BJ)": 1.61, "ωB97M-V": 1.63, "spread": "0.17 eV (11%)"}, "vibrations": "calculated", "log10_rate_per_molecule_per_second": {"r²SCAN+rVV10": [-9.1, -4.9, -2.0], "rev-vdW-DF2": [-7.7, -3.8, -1.1], "optB88-vdW": [-7.9, -3.9, -1.2], "HSE06-D3(BJ)": [-10.9, -6.4, -3.2], "ωB97M-V": [-13.6, -8.5, -5.0], "spread": [5.9, 4.7, 3.9]}, "notes_on_the_results": {"doubts": ["The layer is crowded, in that its weakest molecule gains 0.5 eV less than a lone one in r²SCAN+rVV10. Any one molecule's loss can relieve that, so a fast loss may only thin the layer."]}}, "notes_on_the_results": {"doubts": ["By r²SCAN+rVV10 this form wouldn't be taken up in 100 s at 100 Pa and then stay for a second, between 100 and 300 °C, so the layer may not form."]}}}, "precursor_on_a_full_layer": {"Ru(0001)": {"note": "These take the layer as given, though r²SCAN+rVV10 doesn't show it to stay at 150 or 250 or 350 °C.", "cell": "1.57 nm², with 199 atoms in the slab and its layer, 2×2 k-points and a cutoff of 570 eV", "not_searched": ["The clean face's reaction Ru(EtCp)₂ → Ru(EtCp)* + EtCp* wasn't searched here."], "whole_molecule": {"held_by": "no bond or hydrogen bond, going by distances", "shortest_distances_Å": {"its H to an inhibitor's F": 2.51}, "height_of_its_Ru_above_the_undisturbed_layer's_highest_heavy_atom_Å": 3.2, "bader_charge_of_the_bound_molecule_e": 0.17, "binding_energy_eV": {"r²SCAN+rVV10": -0.55, "rev-vdW-DF2": -0.46, "optB88-vdW": -0.75, "spread": "0.29 eV (53%)"}, "vibrations": "estimated", "desorption": {"log10_rate_constant_per_second": {"r²SCAN+rVV10": ["at once", "at once", "at once"], "rev-vdW-DF2": ["at once", "at once", "at once"], "optB88-vdW": [10.7, 12.2, 13.1]}}}}, "Si₃N₄": "It wasn't calculated, since this layer isn't shown to stay at any of these temperatures, by any of the methods."}, "precursor_on_a_layer_with_one_molecule_missing": {"Ru(0001)": {"note": "These take the layer as given, though r²SCAN+rVV10 doesn't show it to stay at 150 or 250 or 350 °C.", "cell": "1.57 nm², with 188 atoms in the slab and its layer, 2×2 k-points and a cutoff of 570 eV", "not_searched": ["The clean face's reaction Ru(EtCp)₂ → Ru(EtCp)* + EtCp* wasn't searched here."], "whole_molecule": {"held_by": "no bond or hydrogen bond, going by distances", "shortest_distances_Å": {"its C to an inhibitor's H": 2.45}, "height_of_its_Ru_above_the_undisturbed_layer's_highest_heavy_atom_Å": 2.3, "bader_charge_of_the_bound_molecule_e": 0.07, "binding_energy_eV": {"r²SCAN+rVV10": -0.79, "rev-vdW-DF2": -0.63, "optB88-vdW": -0.95, "spread": "0.32 eV (41%)"}, "vibrations": "estimated", "desorption": {"log10_prefactor_per_second_at_250_C": 18.2, "log10_rate_constant_per_second": {"r²SCAN+rVV10": [10.2, 11.7, 12.8], "rev-vdW-DF2": [12.1, "at once", "at once"], "optB88-vdW": [8.2, 10.2, 11.4], "spread": [3.9, null, null]}}}, "fastest_reaction_by_r²SCAN+rVV10_at_250_C": {"equation": "Ru(EtCp)₂ → C₁₄H₁₇Ru* + H*, by C–H scission", "doubts": ["Some of these results are doubtful; see the notes after them."], "sort": "scission of one of its C–H bonds", "lengths_at_its_top_Å": {"C–H, parting": 1.66}, "reaction_energy_eV": {"r²SCAN+rVV10": 0.5, "rev-vdW-DF2": 0.96, "optB88-vdW": 0.55, "spread": "0.46 eV (92%)"}, "vibrations": "estimated", "log10_prefactor_per_second_at_250_C": 12.2, "notes_on_the_results": {"doubts": ["By r²SCAN+rVV10 at 250 °C its H could return within a second, so its rate holds only if that H is carried off.", "The search met a form of the layer that lies 0.25 eV below the one that it was given, and its energies count from that."]}}, "notes_on_the_results": {"doubts": ["The search met a form of the layer that lies 0.25 eV below the one that it was given, and its energies count from that."]}}, "Si₃N₄": "It wasn't calculated, since this layer isn't shown to stay at any of these temperatures, by any of the methods."}, "comparison": {"about": "These are calculated steps on ideal slabs, and no forecast of whether or where a film grows, even where the methods agree. A rule that we built on such steps called 22 of 50 published cases of selective deposition rightly (44%), where always saying “no selectivity” gets 25. What follows comes from the same states as the rates above. The precursor's uptake is how often an empty site gains it for at least a second. Where the bound molecule stays that long, every collision is assumed to count, less any that a calculated saddle before that state turns back. Otherwise it's the collisions times the chance of its likeliest reaction that leaves its central atom there. It has a range where a product can fall back or carry that atom off, or where the whole molecule, if it ignored its neighbours, would fill most sites but leaves within a second, as the further step that uses that state up takes a second or no time. Where r²SCAN+rVV10 has a by-product leave within that second, its calculated exit is the further step, and gives no range. By our own criterion the inhibitor stays where a lone molecule takes the layer's form within 100 s at 100 Pa, and then can't return to the gas within a second. A form that loses an H to a metal, or an acidic one to a bare metallic nitride's N or a metal's adsorbed O (whose hop to the metal is assumed), stays instead unless it's over 0.2 eV uphill in free energy, with that H adsorbed or gone as H₂ at 0.1 Pa, and always where we lack the H's energy. The layer is then taken to be complete, unless heat removes one of its molecules, or takes one over the top of a scission on a metal (other than a β hydrogen's), within a second, which may only thin it, and the precursor then has no rate. Nor has it where a form that wouldn't last crosses such a top, or loses one of two fragments other than H, sooner than it returns to the gas. Otherwise, where no form stays the surface is taken to be clean, though a few molecules may still break there, and where only another form does, whose layer wasn't calculated, the precursor has no rate. A layer is full by our own cut-off on what a further molecule gains, and a missing molecule's site is as it was before the inhibitor came. Further bonds, cross-links and reactions of a molecule's leftover ligands are left out, and only a few sorts of loss were searched. A form that has given off a by-product is assumed not to return, though on a hydroxylated oxide it might, by taking a neighbouring OH's proton.", "the_inhibitor's_fate": {"Ru(0001)": {"r²SCAN+rVV10": ["thins or decomposes", "thins or decomposes", "thins or decomposes"], "rev-vdW-DF2": ["thins or decomposes", "thins or decomposes", "thins or decomposes"], "optB88-vdW": ["thins or decomposes", "thins or decomposes", "thins or decomposes"]}, "Si₃N₄": {"r²SCAN+rVV10": ["reacts too slowly to stay", "reacts too slowly to stay", "reacts too slowly to stay"], "rev-vdW-DF2": ["reacts too slowly to stay", "reacts too slowly to stay", "reacts too slowly to stay"], "optB88-vdW": ["reacts too slowly to stay", "reacts too slowly to stay", "reacts too slowly to stay"], "HSE06-D3(BJ)": ["reacts too slowly to stay", "reacts too slowly to stay", "reacts too slowly to stay"], "ωB97M-V": ["reacts too slowly to stay", "reacts too slowly to stay", "reacts too slowly to stay"]}}, "log10_of_the_precursor's_uptake_on_Ru(0001)_over_that_on_Si₃N₄": {"without the inhibitor": {"r²SCAN+rVV10": [24.2, 20.6, 18.1], "rev-vdW-DF2": [24.3, 20.7, 18.2], "optB88-vdW": [20.4, 17.5, 15.5], "spread": [3.9, 3.2, 2.7]}}, "at_250_C": {"without the inhibitor": "By r²SCAN+rVV10, on Ru(0001) the precursor binds by 3.2 eV and stays, and is assumed to be taken up at every collision, which is an upper limit, as any barrier on its way in is left out. On Ru(0001) its bound state already has a bond far longer than in the gas, and so is partly reacted. On Si₃N₄ the precursor is taken up by reacting (N–H* + Ru(EtCp)₂ → N–Ru(EtCp)* + EtCpH), at under 10^-10 s⁻¹. On Si₃N₄ part of that reaction's way has no calculated top, so the rate may be too high. On Si₃N₄ that reaction may have an easier way than the one that is given, so the rate may be too low. Its calculated uptake is at least tenfold faster on Ru(0001) by all 3 methods."}}, "run_times": {"about": "Measured hours of all the calculations that this pair draws on, most of which other records share. A card is a GPU.", "programs": ["dft", "dft", "PET-MAD-S 1.6.0", "dft-python", "simple-dftd3 1.7"], "r²SCAN+rVV10": {"core_hours": 1901.36, "card_hours": 0.31}, "rev-vdW-DF2": {"core_hours": 319.18}, "optB88-vdW": {"core_hours": 358.3}, "HSE06-D3(BJ)": {"core_hours": 26.88, "card_hours": 0.04}, "ωB97M-V": {"core_hours": 69.53, "card_hours": 0.07}, "searches, and other runs": {"core_hours": 916.74, "card_hours": 0.23}}}